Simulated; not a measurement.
{"formula": "CaRh2B2N", "space_group": "I4/mmm", "property": "relaxed structure and formation energy", "method": {"name": "r²SCAN", "program": "dft", "known_error": "On alloys and other crystals with few anions or none in our tests, it missed measured formation enthalpies by 0.05 eV per atom and volumes by 1.5% on average. Its competing phases and elements may have used any of our builds. Put on one zero, their energies agreed within 0.13 meV per atom in nine of ten, but about one magnetic run in fifty ended in another state."}, "notes": ["A learned potential took the relaxation's first steps, and DFT finished it. No distortion of lower symmetry was looked for, except any that an order of spins or orbitals brings, so the crystal may be unstable against one.", "The hull is built from a list of measured and predicted phases of these elements, in the same method. Most of those were relaxed by a learned potential and then loosely by DFT, which in a few left the potential's cell as it was.", "In our tests the cohesive energies of 22 transition metals missed by 0.4 eV per atom on average, and a compound carries its elements' errors in proportion.", "The states at the Fermi level are averaged over about 0.1 eV.", "The formation energy is relative to fcc Ca, fcc Rh, α-rhombohedral B and N₂ molecules.", "Our list of phases has no other structure of this formula, so none was compared."], "structure": {"cell": {"a": 3.774, "c": 10.141}, "sites": [["Ca", "2a", 0, 0, 0], ["Rh", "4d", 0, 0.5, 0.25], ["B", "4e", 0, 0, 0.3595], ["N", "2b", 0, 0, 0.5]], "relaxed_in": "r²SCAN", "before_relaxation": {"source": "a calculated one, made by putting other elements into a structure from the Materials Project or the Crystallography Open Database and relaxing it with the learned potential PET-OMat", "space_group": "I4/mmm", "cell": {"a": 3.816, "c": 10.084}, "sites": [["Ca", "2a", 0, 0, 0], ["Rh", "4d", 0, 0.5, 0.25], ["B", "4e", 0, 0, 0.3583], ["N", "2b", 0, 0, 0.5]]}}, "values": {"formation_energy_eV_per_atom": -0.893, "energy_above_hull_meV_per_atom": 21, "cohesive_energy_eV_per_atom": 5.92, "band_gap_eV": 0.0, "states_at_fermi_level_per_eV_per_atom": 0.25, "unenhanced_sommerfeld_coefficient_mJ_per_K2_per_mol_of_atoms": 0.59, "density_g_per_cm3": 6.47, "volume_Å3_per_atom": 12.03, "magnetic_order": "none", "dimensions_of_bonding": 3, "is_polar": false, "nearest_neighbours_Å": {"B–N": 1.42, "Rh–B": 2.19, "Ca–N": 2.67}, "neighbours": {"Ca": "4 N at 2.67 Å [CaN₄ square]", "Rh": "4 B at 2.19 Å and 4 Rh at 2.67 Å [RhB₄ tetrahedron, angles 105 to 119°]", "B": "1 N at 1.42 Å and 4 Rh at 2.19 Å", "N": "2 B at 1.42 Å (180° apart) and 4 Ca at 2.67 Å"}, "shortest_distances_of_other_pairs_Å": {"Ca–Rh": 3.16, "Ca–Ca": 3.77}, "lowest_mixture_of_other_formulas": [{"formula": "CaRh3B2", "space_group": "P6/mmm", "share_of_atoms": 0.625, "formation_energy_eV_per_atom": -0.687, "structure_is_from": "the Materials Project"}, {"formula": "Ca3B2N4", "space_group": "Cmce", "share_of_atoms": 0.188, "formation_energy_eV_per_atom": -1.361, "structure_is_from": "the Materials Project"}, {"formula": "BN", "space_group": "P6_3/mmc", "share_of_atoms": 0.167, "formation_energy_eV_per_atom": -1.379, "structure_is_from": "the Materials Project"}, {"formula": "Rh", "share_of_atoms": 0.021}], "energy_above_that_mixture_meV_per_atom": 21}, "notes_on_the_results": {"notes": ["Through its 4 N, Ca shares edges with 4 Ca, and corners with 4 Ca (Ca–N–Ca 180°). That count leaves out Rh and B.", "No lower state came from starting with parallel spins."]}, "run_times": {"relaxation_and_ground_state": ["r²SCAN single point, 5 runs (6 atoms): from 5 s (147 k-points, spin-polarised) to 9 s (512 k-points, spin-polarised, light settings) on 4 vCPUs (AMD EPYC), summing to 34 s.", "r²SCAN relaxation (6 atoms, 512 k-points, 5 steps): 8 s on 4 vCPUs (AMD EPYC).", "r²SCAN single point with band energies (6 atoms, 800 k-points, bands at 284 k-points): 17 s on 4 vCPUs (AMD EPYC).", "Together these used 3.9 vCPU-minutes."]}}